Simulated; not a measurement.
{"formula": "SrWO4", "space_group": "I4_1/a", "property": "the cohesive energy", "method": {"name": "diffusion Monte Carlo on cohesion, starting from the crystal as relaxed in r²SCAN", "program": "QMCPACK 4.4.0; Quantum ESPRESSO 7.5", "as_run": ["QMCPACK calculated the energy by diffusion Monte Carlo, with the nodes of LDA's orbitals, for the structure that r²SCAN relaxed, and moved no atom."], "by_quantity": ["cohesive energy: diffusion Monte Carlo"], "in_general": "Fixed-node diffusion Monte Carlo on LDA's orbitals with ccECP pseudopotentials, extrapolated from two supercells and two time steps, without vibrations or spin–orbit coupling. In our tests this set-up missed twelve simple crystals' measurements without zero-point energy (Goldzak et al., 2022) by 0.05 eV per atom on average and 0.12 at most. r²SCAN's average was 0.06. This set-up missed some compounds of Ti or later groups' metals by up to 0.8. Quantum ESPRESSO gives the crystal's orbitals and size corrections, and QMCPACK its energy. The free atoms are QMCPACK's on PySCF's orbitals, or PySCF's alone for H, Li, Be, Na and Mg. Our own scripts extrapolate the energies.", "caveats": ["In our tests, compounds of Nb, Mo, Rh, Pd, W and Pt were bound too weakly, by up to 1.5 eV for each such atom, so the cohesive energy of SrWO₄ may be up to 0.25 eV per atom too low, beyond its error.", "Spin–orbit coupling, which is left out, lowers the free atoms by about 0.06 eV per atom, by measured or calculated levels, so the cohesive energy of SrWO₄ is too high by up to about that much, here and in a functional alike.", "The error is that of the walks' statistics and of the extrapolation from two supercells to an endless crystal, with an allowance for the fixed nodes and the pseudopotentials. That allowance, 0.06 eV per atom, mostly cancels between two forms of one formula. But a run scatters by about 0.02, or about its statistical error where that is larger, and such scatter doesn't cancel."]}, "notes": ["QMCPACK calculated the energy by diffusion Monte Carlo, with the nodes of LDA's orbitals, for the structure that r²SCAN relaxed, and moved no atom.", "The error is that of the walks' statistics and of the extrapolation from two supercells to an endless crystal, with an allowance for the fixed nodes and the pseudopotentials. That allowance, 0.06 eV per atom, mostly cancels between two forms of one formula. But a run scatters by about 0.02, or about its statistical error where that is larger, and such scatter doesn't cancel. The statistical error is a chosen aim, which longer walks would lower."], "caution": "Some of these results are doubtful; see the notes after them.", "structure": {"origin_choice": 2, "cell": {"a": 5.431, "c": 11.93}, "sites": [["Sr", "4a", 0, 0.25, 0.125], ["W", "4b", 0, 0.25, 0.625], ["O", "16f", 0.1411, 0.015, 0.7076]], "relaxed_in": "r²SCAN", "starting_structure": "a calculated one from the Materials Project"}, "values": {"cohesive_energy_by_diffusion_Monte_Carlo_in_eV_per_atom": 6.3, "correction_by_diffusion_Monte_Carlo_to_the_cohesive_energy_in_eV_per_atom": null}, "notes_on_the_results": {"notes": ["Cohesive energy by diffusion Monte Carlo: 6.30 ± 0.09 eV per atom, from free atoms with the same pseudopotentials, without zero-point motion.", "r²SCAN itself gives 6.41 eV per atom. The difference, −0.11, doesn't count as a correction, since this set-up may have a larger error for such a compound.", "The walks were in supercells of 12 and 36 atoms at a time step of 0.025 Ha⁻¹, and in the smaller at 0.05 too. Their cohesive energies were first corrected in LDA, by −0.018 and −0.010 eV per atom for their k-points, and by −0.616 and −0.205 for their size, after Kwee, Zhang and Krakauer (2008). The extrapolation to an endless crystal then changes the larger's by +0.049, and that to no time step by −0.077. The walks' statistics alone give an error of 0.037. In our tests, compounds of Nb, Mo, Rh, Pd, W and Pt were bound too weakly, by up to 1.5 eV for each such atom, so the cohesive energy of SrWO₄ may be up to 0.25 eV per atom too low, beyond its error. Spin–orbit coupling, which is left out, lowers the free atoms by about 0.06 eV per atom, by measured or calculated levels, so the cohesive energy of SrWO₄ is too high by up to about that much, here and in a functional alike."], "on_the_method": {"uncertainty_of_the_calculation": {"cohesive energy": "0.09 eV per atom"}}}, "run_times": {"this_calculation": ["Quantum ESPRESSO, LDA ground states without and with the KZK finite-size correction (12 atoms, 4×4×4 k-mesh, 420 Ry cutoff): 9.9 min on 16 vCPUs (AMD EPYC)."]}}